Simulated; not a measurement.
{"formula": "Ca6As2NS", "space_group": "P2_1/c", "property": "orbital make-up of the electronic states", "method": {"name": "r²SCAN, with Löwdin's projections of the states", "program": "our DFT code", "known_error": "In our tests on 61 crystals, our DFT code and VASP agreed within 0.05 eV on a centre and 1 point on a share nine times in ten, but another choice of orbitals often changes a share by 10 to 60% of itself, and typically moves a centre by 0.1 eV, or by 0.3 for an early metal's d and 0.7 for a metal's p."}, "notes": ["Our DFT code projects the states on free atoms' orbitals, made orthogonal by Löwdin's method, and our own script averages over energy, so counts and shares are approximate.", "A shell's centre is the mean energy of the middle 80% of its filled states, over all its element's atoms, and its marks are the means around their 10% and 90% points. Its count includes its share of the bonds, so a formally empty shell has one too.", "What a shell has below the lowest energy that is counted, as in the 2s bands of N, O and F, is left out, so its count can be short.", "Energies are from the Fermi level, and states are counted down to −12 eV, or −17 for As 4s. A shell may have gaps between its marks, so its centre is a mean and needn't be a level. Weight in a distant band can pull a mark far out, and the centre too.", "Densities of states are of both spins, and are converged to about 5%, except beside narrow peaks and in dips. Those at the Fermi level are averaged over about 0.1 eV, so beside a steep edge they take in its tail.", "The rest of the states lies in shells that aren't named, such as most elements' outer s, or in no orbital, as between the atoms. Most metals' empty p shells aren't projected on, so their neighbours' counts and shares take in part of that weight.", "The empty d shell of Ca is projected on for the shares, and not for the counts.", "The d shell of Ca is wide enough to take in part of the neighbours' states, so its weight at the Fermi level can be too high."], "caution": "The crystal's structure or ground state is in some doubt; see the notes after the results.", "structure": {"cell": {"a": 6.701, "b": 7.472, "c": 11.773, "beta": 124.4}, "sites": [["Ca", "4e", 0.1179, 0.0413, 0.2324], ["Ca", "4e", 0.2284, 0.7113, 0.059], ["Ca", "4e", 0.3538, 0.1746, 0.0562], ["As", "4e", 0.2848, 0.0884, 0.7488], ["N", "2a", 0, 0, 0], ["S", "2d", 0.5, 0, 0.5]], "relaxed_in": "r²SCAN", "starting_structure": "a calculated one from the Alexandria database"}, "values": {"filled_shells": {"As 4s": {"electrons_per_atom": 1.8, "centre_eV": -11.01, "lower_mark_eV": -11.1, "upper_mark_eV": -10.6}, "As 4p": {"electrons_per_atom": 4.9, "centre_eV": -2.85, "lower_mark_eV": -3.9, "upper_mark_eV": -2.3}, "N 2p": {"electrons_per_atom": 4.9, "centre_eV": -2.92, "lower_mark_eV": -3.6, "upper_mark_eV": -2.3}, "S 3p": {"electrons_per_atom": 5.4, "centre_eV": -4.65, "lower_mark_eV": -5.0, "upper_mark_eV": -3.1}}, "states_at_the_fermi_level_per_eV_per_atom": 0.2, "mean_states_per_eV_per_atom_in_ranges_from_the_fermi_level": {"−1.5 to 0 eV": 0.066, "−0.3 to 0 eV": 0.29, "0 to 0.3 eV": 0.22, "0 to 1.5 eV": 0.65}, "shares_at_the_fermi_level_percent": {"Ca 3d": 67, "As 4p": 6, "As 4s": 1, "S 3p": 1, "N 2p": 1, "the rest": 24}, "states_at_the_fermi_level_per_eV_per_atom_of_its_element": {"Ca 3d": 0.22, "As 4s": 0.014, "As 4p": 0.061, "N 2p": 0.02, "S 3p": 0.022}}, "ground_state": {"method": "r²SCAN", "program": "our DFT code", "energy_above_hull_meV_per_atom": 95, "magnetic_order": "ferromagnetic", "kind_of_order_is_decided_in_this_method": false}, "notes_on_the_results": {"notes": ["Within 1.5 eV of the Fermi level the density of states, per eV and atom and averaged over about 0.1 eV, is highest (0.89) at +1.40 eV. Unaveraged, it is under 0.002, as in a gap or a very light band, from about −2.12 to −0.67 eV.", "The remaining notes are on the crystal's structure and ground state.", "DFT often gives a metal weak moments that the real one lacks, so this one's may not be real."]}, "run_times": {"this_property": ["Our DFT code, r²SCAN single point with density of states, 2 runs (20 atoms, 120 k-points, 630-point k-mesh for the density of states, spin-polarised): 4.2 to 4.4 min each on 16 vCPUs (Intel Xeon).", "Of these, the runs added for the analysis of the shells (methods run: r²SCAN) used 71 vCPU-minutes.", "Of these, the runs added for the analysis of the Fermi level (methods run: r²SCAN) used 68 vCPU-minutes.", "A calculation may also rest on runs that weren't added for it."]}}